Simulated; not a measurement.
{"material": "amorphous SiO₂/largely crystalline HfO₂ with an oxide layer of 75% Y and 25% Nb", "family": "dipole layers between amorphous silica and largely crystalline hafnia", "design": {"dopant": "Nb", "codopant": "Y", "share": 75}, "added_cations_1e14_per_cm2": {"Nb": 1.81, "Y": 5.44}, "method": "Learned potentials made this structure. NEP89 quenched the two films, and PET-MAD relaxed them, and then, with every mass set to 25 u, melted the middle of the stack at 5000 K, held it at 3200 K for 4.5 ps, cooled it to 1400 K in 9 ps and then to 100 K, and relaxed it. r²SCAN at 500 eV (PAW, Γ point, dipole correction) then relaxed it for up to 12 steps, towards 0.12 eV/Å. Atoms tagged 0 stayed where the potentials put them, and those tagged 2 moved as one body. The undoped stacks' and crystalline oxides' values were calculated beforehand in the DFT code, with the same PAW files. A threshold shift is the vacuum step of a blank, which is the same stack with a layer of HfO₂, less this stack's.", "check_against_measurements": "This method missed its check: for six elements, differences between mean shifts were 0.32 V off, where 0.25 was allowed and predicting no change gives 0.44. That supports a large change's direction, and not its size. The other quantities are unchecked. No measured shift was compared for Nb. Measured with Y alone, in other stacks: −0.14 V for 0.1 nm of its oxide, and −0.22 V for 0.7 nm (Zheng et al., IEEE Transactions on Electron Devices, 2022).", "limits": "There is no silicon channel, gate metal or fixed charge, and the layer was put at the interface by hand. The potentials have no explicit long-range electrostatics. PET-MAD's energies favour large dipoles more than r²SCAN's do, so it probably exaggerates differences between layers. The slab's free faces can set its gap. The melt's height is fixed by an assumed volume for each oxide, which the added thickness mostly repeats.", "note": "This is one small glass. Its step scatters from glass to glass by 0.6 to 1.2 V, depending on the layer, so only the mean of many is a prediction. A state's shares are as the DFT code divides it among the atoms, and another division would give other shares.", "zero_of_the_shifts": "The blank only adds HfO₂ to HfO₂, which should shift nothing, yet its vacuum step lies 0.26 ± 0.05 V from that of the stack with no layer, for an unknown cause. So the zero of these shifts is unsure by about that much, and those from the blank were mostly more negative than the measured ones.", "threshold_shift_of_all_cells_V": {"mean": -0.374, "standard_error": 0.071, "cells": 128, "mean_from_the_stack_with_no_layer": -0.109}, "r2SCAN": {"vacuum_step_hafnia_less_silica_eV": -0.44, "slab_gap_eV": 3.122, "highest_filled_state_shares": {"O": 0.95, "Si": 0.0, "Hf": 0.04, "Y": 0.01, "Nb": 0.01}, "lowest_empty_state_shares": {"O": 0.33, "Si": 0.03, "Hf": 0.0, "Y": 0.01, "Nb": 0.63}, "threshold_shift_V": -1.131, "largest_force_left_eV_per_angstrom": 0.369, "dopants": {"Nb": {"effective_coordination_number": 4.9, "oxygen_bond_angstrom": 1.935, "share_of_its_oxygens_on_Si": 0.36, "share_of_its_oxygens_on_Hf": 0.36}, "Y": {"effective_coordination_number": 5.3, "oxygen_bond_angstrom": 2.258, "share_of_its_oxygens_on_Si": 0.36, "share_of_its_oxygens_on_Hf": 0.54}}, "Si_O_Si_bridges": 43, "oxygens_on_one_Si": 10, "O_O_bonds": 0}, "structure_from_the_learned_potentials": {"cell_angstrom": [10.5, 10.5, 29.0], "elements": "O Si Si O O Si Si O O Si O O O O O O Si Si O O O O O Si O O O O O Si O O Si Si Si O O O O O Si O Si O O Si O Si O O O O O O Si Si Si O Si O Si O O O O O Si Si Si O O O O O O O Hf O O Hf Hf O Hf O Hf O O Hf O O O Hf O O Hf O Hf O O Hf O O O O Hf O O O Hf Hf O O O Hf O Hf O Hf O O O Hf O Hf O Hf O O O Hf O O Hf O O Hf O Hf O O O Hf O O O O O O Y O O Y O Nb O O Y O O Y O Y Nb O Y O", "tags": "0111011010010010000011001111000001011000110100110100011000110100110110001221211212112121121222211112112222122112222121112112211212111221221121221111111111111111111111", "positions_angstrom": [[3.617, 1.126, 7.208], [0.236, 1.499, 11.613], [8.26, 2.846, 10.891], [8.103, 1.461, 10.039], [2.63, 7.328, 5.382], [8.338, 6.775, 12.312], [2.807, 10.066, 10.131], [6.095, 4.151, 5.619], [9.626, 5.956, 12.943], [1.507, 3.139, 6.004], [9.418, 0.23, 5.836], [1.974, 8.65, 9.66], [2.141, 4.634, 5.766], [0.182, 6.115, 5.828], [5.891, 2.922, 10.045], [10.441, 2.784, 5.672], [6.279, 2.517, 5.809], [1.749, 6.162, 6.158], [7.219, 9.412, 6.687], [8.988, 1.961, 7.758], [4.283, 9.396, 10.11], [0.096, 1.179, 9.978], [2.459, 2.173, 5.108], [8.832, 9.543, 6.788], [7.014, 6.055, 12.869], [5.492, 7.301, 11.082], [1.172, 7.413, 12.383], [0.316, 5.532, 10.648], [9.32, 8.074, 6.392], [2.61, 7.685, 8.477], [4.846, 8.746, 6.149], [6.202, 2.205, 7.408], [6.778, 5.261, 6.609], [8.454, 9.147, 14.042], [9.443, 6.507, 6.764], [2.299, 10.094, 11.679], [7.12, 3.085, 12.096], [1.699, 2.822, 7.599], [9.465, 6.393, 8.395], [7.808, 2.2, 5.357], [0.617, 5.846, 12.234], [8.292, 8.352, 12.621], [3.26, 8.761, 5.925], [8.686, 4.135, 9.983], [5.09, 1.649, 5.092], [9.194, 1.832, 6.134], [2.843, 1.123, 9.506], [5.489, 6.251, 12.316], [9.324, 9.931, 8.287], [8.433, 6.643, 10.703], [3.969, 6.852, 8.791], [2.619, 8.9, 7.403], [6.53, 4.688, 8.109], [10.091, 8.993, 14.341], [5.507, 3.298, 11.612], [3.077, 2.262, 8.236], [6.088, 8.315, 7.055], [6.265, 6.781, 6.564], [9.371, 5.645, 9.851], [4.524, 2.525, 12.562], [3.602, 1.123, 5.578], [5.08, 4.851, 11.619], [8.343, 5.433, 6.265], [1.749, 6.509, 7.765], [7.841, 8.215, 15.232], [1.454, 8.076, 18.137], [5.746, 3.326, 8.486], [9.284, 0.939, 9.003], [4.902, 7.927, 9.754], [5.972, 8.356, 8.687], [3.092, 10.142, 5.075], [4.138, 3.494, 8.336], [4.002, 2.763, 19.791], [0.244, 8.026, 21.902], [0.293, 9.777, 23.856], [6.662, 7.716, 18.213], [1.659, 9.775, 22.381], [4.095, 4.561, 17.992], [1.458, 4.835, 18.045], [6.908, 2.768, 22.4], [0.134, 8.014, 19.758], [5.496, 1.023, 21.912], [7.909, 2.794, 17.542], [3.998, 2.223, 15.705], [9.499, 4.519, 23.492], [9.134, 3.142, 15.834], [8.351, 9.773, 23.922], [0.341, 4.647, 19.787], [1.468, 6.332, 20.246], [8.019, 4.518, 22.113], [9.466, 2.536, 11.981], [6.908, 6.269, 22.4], [3.094, 9.773, 23.916], [8.353, 6.273, 23.922], [1.658, 2.774, 22.379], [6.696, 9.77, 20.148], [5.313, 8.013, 19.794], [9.576, 3.858, 18.364], [8.916, 1.165, 18.449], [6.911, 9.77, 22.395], [1.462, 9.745, 20.241], [1.54, 3.329, 15.732], [5.538, 2.769, 23.872], [5.492, 4.518, 21.913], [1.657, 6.275, 22.381], [2.774, 8.026, 22.098], [7.982, 0.159, 14.003], [8.022, 8.02, 22.108], [9.498, 8.021, 23.491], [5.319, 4.422, 19.691], [6.685, 6.224, 20.27], [5.493, 8.014, 21.913], [8.352, 2.768, 23.925], [9.5, 1.022, 23.49], [5.538, 6.267, 23.872], [2.756, 9.755, 18.634], [0.242, 4.524, 21.9], [5.206, 1.22, 19.814], [6.555, 2.792, 20.357], [9.506, 9.751, 20.051], [0.295, 2.774, 23.857], [0.072, 4.482, 16.474], [6.887, 4.477, 18.225], [4.241, 4.522, 23.494], [5.537, 9.771, 23.863], [3.062, 6.318, 18.05], [0.851, 6.174, 15.63], [2.776, 1.023, 22.095], [9.183, 8.203, 18.166], [4.241, 8.022, 23.494], [4.2, 6.312, 19.771], [3.791, 6.676, 16.222], [0.137, 0.94, 19.709], [2.772, 4.527, 22.098], [0.294, 6.273, 23.858], [7.954, 9.799, 18.606], [0.247, 1.028, 21.9], [4.242, 1.021, 23.492], [8.953, 5.891, 16.774], [1.032, 2.769, 20.205], [8.024, 1.021, 22.105], [7.965, 6.185, 18.534], [3.095, 2.774, 23.908], [3.095, 6.276, 23.913], [4.036, 0.736, 17.906], [10.357, 0.142, 12.417], [4.149, 9.832, 20.094], [6.722, 10.029, 17.052], [2.642, 6.774, 14.435], [6.251, 1.73, 18.129], [1.741, 5.026, 13.046], [2.717, 2.978, 13.792], [1.499, 2.179, 12.27], [1.119, 9.238, 12.928], [4.568, 6.718, 13.509], [2.209, 9.013, 14.333], [5.688, 8.212, 16.186], [9.478, 6.234, 19.839], [1.439, 0.847, 18.207], [2.832, 2.764, 17.583], [6.787, 2.18, 15.756], [9.953, 7.704, 16.178], [5.333, 0.994, 16.345], [4.109, 8.283, 18.094], [8.155, 2.215, 14.089], [4.85, 10.018, 15.358]]}, "structure_after_r2SCAN": {"cell_angstrom": [10.5, 10.5, 29.0], "elements": "O Si Si O O Si Si O O Si O O O O O O Si Si O O O O O Si O O O O O Si O O Si Si Si O O O O O Si O Si O O Si O Si O O O O O O Si Si Si O Si O Si O O O O O Si Si Si O O O O O O O Hf O O Hf Hf O Hf O Hf O O Hf O O O Hf O O Hf O Hf O O Hf O O O O Hf O O O Hf Hf O O O Hf O Hf O Hf O O O Hf O Hf O Hf O O O Hf O O Hf O O Hf O Hf O O O Hf O O O O O O Y O O Y O Nb O O Y O O Y O Y Nb O Y O", "tags": "0111011010010010000011001111000001011000110100110100011000110100110110001221211212112121121222211112112222122112222121112112211212111221221121221111111111111111111111", "positions_angstrom": [[3.617, 1.126, 7.208], [0.358, 1.691, 11.517], [8.288, 2.881, 10.799], [8.099, 1.45, 10.033], [2.63, 7.328, 5.382], [8.344, 6.729, 12.212], [2.815, 10.06, 10.127], [6.095, 4.151, 5.619], [9.652, 5.951, 12.827], [1.507, 3.139, 6.004], [9.418, 0.23, 5.836], [1.979, 8.653, 9.648], [2.141, 4.634, 5.766], [0.182, 6.115, 5.828], [5.928, 3.023, 10.05], [10.441, 2.784, 5.672], [6.279, 2.517, 5.809], [1.749, 6.162, 6.158], [7.219, 9.412, 6.687], [8.988, 1.961, 7.758], [4.279, 9.337, 10.2], [0.092, 1.12, 9.97], [2.459, 2.173, 5.108], [8.832, 9.543, 6.788], [7.044, 6.041, 12.846], [5.489, 7.106, 11.0], [1.064, 7.576, 12.283], [0.325, 5.582, 10.544], [9.32, 8.074, 6.392], [2.61, 7.685, 8.477], [4.846, 8.746, 6.149], [6.202, 2.205, 7.408], [6.778, 5.261, 6.609], [8.313, 9.125, 13.762], [9.443, 6.507, 6.764], [2.185, 10.189, 11.611], [7.196, 3.13, 12.041], [1.699, 2.822, 7.599], [9.465, 6.393, 8.395], [7.808, 2.2, 5.357], [0.636, 5.973, 12.103], [8.346, 8.335, 12.33], [3.26, 8.761, 5.925], [8.723, 4.082, 9.797], [5.09, 1.649, 5.092], [9.194, 1.832, 6.134], [2.872, 1.103, 9.478], [5.508, 6.237, 12.366], [9.324, 9.931, 8.287], [8.332, 6.484, 10.625], [3.969, 6.852, 8.791], [2.619, 8.9, 7.403], [6.53, 4.688, 8.109], [9.933, 9.118, 14.161], [5.556, 3.239, 11.648], [3.077, 2.262, 8.236], [6.088, 8.315, 7.055], [6.265, 6.781, 6.564], [9.368, 5.594, 9.79], [4.623, 2.244, 12.413], [3.602, 1.123, 5.578], [4.979, 4.737, 11.976], [8.343, 5.433, 6.265], [1.749, 6.509, 7.765], [7.722, 8.132, 14.876], [1.112, 8.318, 17.709], [5.746, 3.326, 8.486], [9.277, 0.928, 9.002], [4.908, 7.896, 9.756], [5.972, 8.356, 8.687], [3.092, 10.142, 5.075], [4.138, 3.494, 8.336], [3.965, 2.832, 19.344], [0.138, 8.158, 21.51], [0.186, 9.91, 23.465], [6.284, 7.534, 17.711], [1.552, 9.908, 21.99], [4.03, 4.68, 17.658], [1.393, 4.883, 17.693], [6.801, 2.901, 22.009], [-0.096, 8.185, 19.381], [5.39, 1.156, 21.52], [7.883, 2.907, 17.189], [4.065, 2.315, 15.395], [9.393, 4.652, 23.101], [9.132, 3.226, 15.517], [8.245, 9.905, 23.53], [0.232, 4.79, 19.413], [1.386, 6.487, 19.789], [7.912, 4.651, 21.722], [9.557, 2.702, 11.824], [6.801, 6.402, 22.008], [2.988, 9.906, 23.525], [8.247, 6.405, 23.53], [1.552, 2.907, 21.988], [6.578, 9.846, 19.741], [5.186, 8.087, 19.4], [9.507, 3.961, 18.018], [9.01, 1.328, 17.974], [6.804, 9.903, 22.004], [1.336, 9.89, 19.854], [1.55, 3.446, 15.352], [5.431, 2.901, 23.481], [5.386, 4.651, 21.522], [1.551, 6.408, 21.99], [2.667, 8.158, 21.706], [7.778, 0.1, 13.641], [7.916, 8.153, 21.717], [9.391, 8.154, 23.1], [5.257, 4.523, 19.327], [6.615, 6.355, 19.895], [5.387, 8.147, 21.522], [8.246, 2.901, 23.534], [9.393, 1.155, 23.099], [5.432, 6.4, 23.481], [2.634, 9.877, 18.278], [0.136, 4.656, 21.509], [5.145, 1.274, 19.448], [6.488, 2.899, 19.957], [9.376, 9.96, 19.639], [0.188, 2.907, 23.466], [0.049, 4.588, 16.126], [6.804, 4.531, 17.843], [4.134, 4.655, 23.103], [5.431, 9.904, 23.472], [2.94, 6.356, 17.835], [0.788, 6.305, 15.322], [2.67, 1.156, 21.704], [8.831, 8.328, 17.864], [4.134, 8.154, 23.103], [4.11, 6.363, 19.512], [3.655, 6.734, 15.99], [0.11, 1.104, 19.317], [2.666, 4.66, 21.706], [0.187, 6.405, 23.467], [7.82, 10.151, 18.22], [0.14, 1.161, 21.508], [4.136, 1.154, 23.101], [8.942, 5.981, 16.468], [0.966, 2.912, 19.84], [7.918, 1.154, 21.714], [7.815, 6.315, 18.137], [2.989, 2.906, 23.517], [2.989, 6.408, 23.522], [4.049, 0.78, 17.533], [10.515, 0.601, 12.69], [4.029, 9.963, 19.737], [6.636, 9.917, 16.618], [2.587, 6.897, 14.231], [6.441, 1.519, 17.856], [1.841, 5.2, 12.826], [2.844, 3.114, 13.517], [1.678, 2.473, 11.846], [1.011, 9.409, 12.922], [4.687, 6.955, 13.518], [2.09, 9.142, 14.299], [5.581, 8.138, 15.7], [9.37, 6.366, 19.45], [1.436, 1.026, 17.824], [2.828, 2.845, 17.208], [6.834, 2.137, 15.466], [9.914, 7.835, 15.996], [5.325, 0.943, 15.99], [3.82, 8.312, 17.862], [8.313, 2.092, 13.868], [4.742, 10.058, 14.971]]}, "run_times": ["melt and quench of 2 cells with the learned potential PET-MAD, 64 runs (166 atoms): 2,129 to 5,341 s each on 4 vCPUs (AMD EPYC, Intel Xeon).", "r²SCAN relaxation, 128 runs (166 atoms): 112 to 781 s each on 16 vCPUs (AMD EPYC, Intel Xeon).", "HSE06 single point, 4 runs (166 atoms): 390 to 720 s each on 16 vCPUs (AMD EPYC, Intel Xeon)."]}